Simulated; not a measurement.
{"formula": "LaCoB", "space_group": "P4/nmm", "property": "magnetic ground state among collinear orders", "method": {"name": "r²SCAN+rVV10", "program": "dft", "known_error": "On metals with no moment on V to Ni or in an f shell in our tests, it told rightly whether a magnet has a net moment or is an antiferromagnet in 4 of 7, gave moments to 7 of 18 that have no magnetic order, and made weak magnets' moments several times too large. Its competing phases and elements may have used any of our builds. Put on one zero, their energies agreed within 0.13 meV per atom in nine of ten, but about one magnetic run in fifty ended in another state."}, "notes": ["The moments are spins alone, and a site's is that within a sphere whose radius is about 0.4 of its atom's shortest bond."], "caution": "Some of these results are doubtful; see the notes after them.", "values": {"magnetic_order": "ferromagnetic", "kind_of_order_is_decided_in_this_method": false, "net_moment_μB_per_formula_unit": 0.4, "magnetisation_T": 0.089, "site_moments_μB": {"La": 0.08}, "spin_polarisation_at_fermi_level_percent": -3, "list_of_orders": [{"order": "parallel spins", "energy_meV_per_magnetic_atom": 0}, {"order": "no moments", "energy_meV_per_magnetic_atom": 21}]}, "structure": {"origin_choice": 2, "cell": {"a": 3.573, "c": 8.345}, "sites": [["La", "2c", 0.25, 0.25, 0.2887], ["Co", "2a", 0.75, 0.25, 0], ["B", "2c", 0.25, 0.25, 0.8926]], "relaxed_in": "r²SCAN+rVV10", "starting_structure": "a calculated one, made by putting other elements into a structure from the Materials Project or the Crystallography Open Database and relaxing it with the learned potential PET-OMat"}, "ground_state": {"method": "r²SCAN+rVV10", "program": "dft", "energy_above_hull_meV_per_atom": 0}, "notes_on_the_results": {"notes": ["A rougher run with slight opposed spins ended close enough in energy to parallel spins that those may not be the lowest, so the kind of order isn't decided.", "By their coarse meshes of k-points, the list's energies can be several meV off.", "The polarisation is averaged over about 0.1 eV, and is negative since it favours the minority spin.", "DFT often gives a metal weak moments that the real one lacks, so this one's may not be real.", "This is the lowest state found from six collinear starts. The list's distances and energies, per La, are from rougher runs with fewer k-points, on the structure relaxed from parallel spins. With the two compared states relaxed and with the full k-points, the best other state lies 19.4 meV per La higher. Most of the moment lies outside the spheres of the atoms that count as magnetic, so these energies aren't couplings between those atoms' spins. One rougher run, whose opposed spins are slight within the atomic spheres, ended 7.3 meV per La above parallel spins, and isn't counted among the other states. So parallel spins may lead by less or not at all."]}}